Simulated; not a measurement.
{"formula": "Sc5Pd2", "space_group": "Cccm", "property": "Bader charges", "method": {"name": "r²SCAN, with Bader's analysis of the density", "program": "our DFT code", "known_error": "In our tests on over 100 crystals, our DFT code's and VASP's mean charges of an element differed by 0.01 e in the median, and by about 0.3 e at most, in perchlorates, where our DFT code's match a calculation with all the electrons."}, "notes": ["Sites are numbered by element in the order of the structure's list, and are given only where an element's atoms differ by 0.05 e or more.", "A Bader charge is not an oxidation state: in a salt it's usually smaller, and in an alloy it also counts how the atoms share the space.", "Our own script averages the atoms' charges, and gives any maximum of the density on a bond between two like atoms of a non-metal or metalloid to those atoms.", "Electrons between the atoms, as in an electride, count as an atom's unless the density has a maximum there."], "structure": {"cell": {"a": 6.607, "b": 13.806, "c": 6.389}, "sites": [["Sc", "4a", 0, 0, 0.25], ["Sc", "8h", 0, 0.2265, 0.25], ["Sc", "8l", 0.1468, 0.41, 0], ["Pd", "8l", 0.2446, 0.6218, 0]], "relaxed_in": "r²SCAN", "starting_structure": "a calculated one from the Alexandria database"}, "values": {"mean_charges_e": {"Sc": 1.17, "Pd": -2.92}, "charges_of_unlike_sites_e": {"Sc1": 1.29, "Sc2": 1.23, "Sc3": 1.05}, "mean_basin_volumes_Å3": {"Sc": 14.8, "Pd": 35.9}}, "ground_state": {"method": "r²SCAN", "program": "our DFT code", "energy_above_hull_meV_per_atom": 40, "magnetic_order": "none"}, "run_times": {"this_property": ["Our DFT code, r²SCAN single point with Bader charges (14 atoms, 336 k-points): 20 s on 16 vCPUs (AMD EPYC)."]}}